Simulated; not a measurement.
{"fragment": "CHOH", "formula": "CH2O", "face": "TiN(100)", "about": "Part of a network of reactions for the thermal atomic layer deposition of TiN on itself. The slab was cut from the crystal at rev-vdW-DF2's lattice (a = 4.230 Å), and is 6.4 Å thick, with its lowest 50% of atoms held and N and Ti outermost. In rev-vdW-DF2 it had the lowest surface energy of 6 endings with the film's own formula, of 6 low-index faces that aren't polar, each in its smallest cell. In rev-vdW-DF2's tests of this slab with Cl, CO and an adatom, a finer k-mesh than the energies' moved an energy of adsorption by up to 0.03 eV (1.4%), a wider cell (where the site was the same) by 0.010 eV (0.5%), and more held layers by 0.12 eV (6.2%), where the percentages are of those energies' mean size. Its low work function can bring the program's warning of density in the vacuum, but 7.5 Å more vacuum moved the energies of NH₃, NH₂ and Br by under 0.001 eV (0.1% of their binding). Vibrations are taken on a rigid slab, so by the reduced mass the stretch of a bond to one of its N, other than H's, can be a quarter or more too low.", "method": "Plane-wave PAW DFT. rev-vdW-DF2 made the structures and vibrations, from starts that learned potentials proposed, and r²SCAN+rVV10, optB88-vdW and RPBE are single points on those structures. optB88-vdW is close kin to rev-vdW-DF2, so their agreement shows little, and RPBE has no dispersion, so it binds large fragments too weakly. A star marks what is adsorbed. Each fragment is alone in its cell on a clean face, where a film that grows is crowded and rough. Energies are electronic, with no zero-point energy unless they say so. The slab is Ti48N48, with its lowest 48 atoms held, in a cell of 1.07 nm² by 22.5 Å, with a dipole correction. Its k-mesh is 2×2 shifted for structures and 3×3 for energies, which are extrapolated from a Gaussian smearing of 0.2 eV. Each energy had a search for lower electronic states. rev-vdW-DF2's also tested for a magnet, and the other methods have spin only where it found one. Free molecules and solids were relaxed in rev-vdW-DF2 too, in cells and meshes of their own, and each method has one cutoff for them and the slab. Atoms count as bonded within 1.22 times the sum of their covalent radii plus 0.1 Å, and hollows of different stacking aren't told apart. Wavenumbers are with the slab held still, so by the reduced mass the stretch of a bond to one of its atoms is too low, by up to about half where that atom is much the lighter.", "search": "The learned potential PET-MAD relaxed 40 starts, which were made by docking it at random sites. It then tried 16 changes to the lowest. Another learned potential relaxed 96 more starts. DFT relaxed 2 of the proposed structures.", "known_errors": ["Against 9 binding energies of H, O and small molecules on Ru, Rh and Ir, derived from measurements, the mean absolute error was 0.33 eV (29% of the mean size) in rev-vdW-DF2, 0.49 (43%) in r²SCAN+rVV10, 0.33 (29%) in optB88-vdW and 0.29 (25%) in RPBE. In rev-vdW-DF2, all of them were too strong. RPBE's error is mostly that of NH₃ and two alkanes, which it binds too weakly or not at all. In rev-vdW-DF2, 7 differences between them of over 0.2 eV (0.61 on average) were 25% off, and 100% had the right sign. So rev-vdW-DF2 missed our pass mark (0.2 eV and 25%, with differences under 50% off and 85% right in sign). Trends between faces are barely tested. No measured case had a halogen, a precursor or a large ligand, or was on Mo or a compound.", "A random 75 early fragments were searched again, about three times as hard and from another seed. In rev-vdW-DF2 that found a state over 0.1 eV lower (3% of a mean formation energy) in 6 of them, by at most 0.8 eV. The larger ones among them had had about 50 to 65 starts on PET-MAD, where later ones have 112."], "formation_energy_eV": {"reaction": "CH4(g) + H2O(g) → CHOH* + 2 H2(g)", "rev-vdW-DF2": 2.08, "r²SCAN+rVV10": 2.18, "optB88-vdW": 2.05, "RPBE": 2.91, "range": "0.86 eV, 37% of their mean size (0.13 eV without RPBE)", "signs": "agree"}, "in_rev-vdW-DF2": {"bonded": "C to 1 N and 1 Ti; O to 1 Ti", "bonds_to_the_slab_Å": {"C1–N(s)": [1.43], "C1–Ti(s)": [2.16], "O3–Ti(s)": [2.22]}, "own_bonds_Å": {"C1–H2": 1.11, "C1–O3": 1.5, "O3–H4": 0.98}, "bader_charge_e": -0.16, "bader_charges_e": {"C1": 0.36, "H2": -0.01, "O3": -1.06, "H4": 0.55}, "work_function_eV": {"clean": 3.17, "with_it": 3.17}, "d_band_centre_of_the_bonded_atoms_when_clean_eV": 0.79, "largest_move_of_a_slab_atom_Å": 0.14, "wavenumbers_cm-1": "179 216 402 428 548 707 771 956 1124 1250 2849 3618", "poses_and_their_eV_above_it_on_the_structures_mesh": [["C to 1 N and 1 Ti; O to 1 Ti", 0.0], ["C to 1 Ti", 0.54]], "structure_Å": "C1 0.00 0.00 1.39; H2 0.12 0.80 2.15; O3 0.65 -1.23 1.96; H4 -0.08 -1.77 2.32; Ti(s) -1.58 -0.20 -0.06; N(s) 0.60 0.27 0.12; Ti(s) 1.04 -1.96 -0.10"}, "run_times": ["a search for a fragment's poses with the learned potential PET-MAD (100 atoms): 164 s on 16 vCPUs (Intel Xeon).", "relaxations with a learned potential, and not DFT (100 atoms): 14 s on one shared H100.", "rev-vdW-DF2 relaxation of a slab, 3 runs (96 to 100 atoms): 72 to 148 s each on 16 vCPUs (AMD EPYC, Intel Xeon).", "rev-vdW-DF2 single point on a slab, with a search for lower electronic states, 3 runs (96 to 100 atoms): 50 to 805 s each on 16 vCPUs (AMD EPYC, Intel Xeon).", "r²SCAN+rVV10 single point on a slab, with a search for lower electronic states, 2 runs (96 to 100 atoms): 131 to 310 s each on 16 vCPUs (AMD EPYC, Intel Xeon).", "optB88-vdW single point on a slab, with a search for lower electronic states, 2 runs (96 to 100 atoms): 78 to 105 s each on 16 vCPUs (AMD EPYC, Intel Xeon).", "RPBE single point on a slab, with a search for lower electronic states, 2 runs (96 to 100 atoms): 47 to 80 s each on 16 vCPUs (AMD EPYC, Intel Xeon).", "rev-vdW-DF2 force constants of an adsorbate by finite differences in the DFT code (100 atoms): 445 s on 16 vCPUs (AMD EPYC)."]}